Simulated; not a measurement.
{"formula": "Ca2Mg12Al7", "space_group": "P-3", "property": "relaxed structure and formation energy", "method": {"name": "r²SCAN", "program": "dft", "known_error": "On alloys and other crystals with few anions or none in our tests, it missed measured formation enthalpies by 0.05 eV per atom and volumes by 1.5% on average. Its competing phases and elements may have used any of our builds. Put on one zero, their energies agreed within 0.13 meV per atom in nine of ten, but about one magnetic run in fifty ended in another state."}, "notes": ["A learned potential took the relaxation's first steps, and DFT finished it. No distortion of lower symmetry was looked for, except any that an order of spins or orbitals brings, so the crystal may be unstable against one.", "The hull is built from a list of measured and predicted phases of these elements, in the same method. Most of those were relaxed by a learned potential and then loosely by DFT, which in a few left the potential's cell as it was.", "The states at the Fermi level are averaged over about 0.1 eV.", "A label such as Mg1 counts that element's sites, in the structure's order.", "The formation energy is relative to fcc Ca, hcp Mg and fcc Al.", "Our list of phases has no other structure of this formula, so none was compared."], "values": {"formation_energy_eV_per_atom": -0.044, "energy_above_hull_meV_per_atom": 66, "cohesive_energy_eV_per_atom": 2.42, "band_gap_eV": 0.0, "states_at_fermi_level_per_eV_per_atom": 0.36, "unenhanced_sommerfeld_coefficient_mJ_per_K2_per_mol_of_atoms": 0.85, "density_g_per_cm3": 2.05, "volume_Å3_per_atom": 21.61, "magnetic_order": "none", "dimensions_of_bonding": 3, "is_polar": false, "nearest_neighbours_Å": {"Mg–Al": 2.86, "Ca–Al": 3.27}, "neighbours": {"Ca": "6 Al at 3.27 Å, 2 Ca at 3.32 Å and 6 Mg (3 at 3.44 and 3 at 3.45 Å)", "Mg1": "4 Al (1 at 2.90, 2 at 2.91 and 1 at 2.93 Å), 6 Mg at 3.11 to 3.32 Å and 2 Ca at 3.44 and 3.45 Å [anticuboctahedron]", "Mg2": "4 Al at 2.86 to 3.01 Å and 8 Mg at 3.11 to 3.32 Å", "Al1": "6 Mg at 2.86 Å and 2 Al at 3.32 Å", "Al2": "7 Mg at 2.90 to 3.01 Å, 2 Ca at 3.27 Å and 2 Al at 3.32 Å"}, "lowest_mixture_of_other_formulas": [{"formula": "Mg3Al2", "space_group": "P4_132", "share_of_atoms": 0.357, "formation_energy_eV_per_atom": -0.018, "structure_is_from": "OQMD"}, {"formula": "Mg", "share_of_atoms": 0.357}, {"formula": "CaAl2", "space_group": "Fd-3m", "share_of_atoms": 0.286, "formation_energy_eV_per_atom": -0.363, "structure_is_from": "the Materials Project"}], "energy_above_that_mixture_meV_per_atom": 66}, "structure": {"cell": {"a": 12.568, "c": 3.317}, "sites": [["Ca", "2d", "1/3", "2/3", 0.2453], ["Mg", "6g", 0.0734, 0.4528, 0.7503], ["Mg", "6g", 0.0803, 0.2461, 0.2579], ["Al", "1a", 0, 0, 0], ["Al", "6g", 0.1346, 0.7107, 0.746]], "relaxed_in": "r²SCAN", "before_relaxation": {"source": "a calculated one from the Alexandria database", "space_group": "P-3", "cell": {"a": 12.436, "c": 3.473}, "sites": [["Ca", "2d", "1/3", "2/3", 0.2441], ["Mg", "6g", 0.0714, 0.4511, 0.7498], ["Mg", "6g", 0.0838, 0.2486, 0.2558], ["Al", "1a", 0, 0, 0], ["Al", "6g", 0.1339, 0.7099, 0.7467]]}}, "notes_on_the_results": {"notes": ["No moments survive from a start with parallel spins."]}, "run_times": {"relaxation_and_ground_state": ["The learned potential PET-MAD, first guess at the structure, which DFT may not use (21 atoms): 12 s on 4 vCPUs (AMD EPYC).", "r²SCAN single point, 2 runs (21 atoms): 29 s (72 k-points, light settings) and 34 s (28 k-points, spin-polarised) on 4 vCPUs (Intel Xeon).", "r²SCAN single point, 2 runs (21 atoms): 7 s (240 k-points) and 11 s (72 k-points, spin-polarised, light settings) on 16 vCPUs (AMD EPYC).", "r²SCAN relaxation (21 atoms, 90 k-points, 4 steps): 8 s on 16 vCPUs (AMD EPYC).", "r²SCAN single point with band energies (21 atoms, 144 k-points, bands at 133 k-points): 30 s on 16 vCPUs (AMD EPYC).", "Together these used 20 vCPU-minutes."]}}